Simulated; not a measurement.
{"formula": "PdCl2", "space_group": "Pnnm", "property": "Bader charges", "method": {"name": "r²SCAN+rVV10, with Bader's analysis of the density", "program": "our DFT code", "known_error": "In our tests on over 100 crystals, our DFT code's and VASP's mean charges of an element differed by 0.01 e in the median, and by about 0.3 e at most, in perchlorates, where our DFT code's match a calculation with all the electrons."}, "notes": ["A Bader charge is not an oxidation state: in a salt it's usually smaller, and in an alloy it also counts how the atoms share the space.", "Our own script averages the atoms' charges, and gives any maximum of the density on a bond between two like atoms of a non-metal or metalloid to those atoms.", "The remaining notes are on the crystal's structure and ground state.", "A real form can lie above another if it is made at high pressure or temperature. DFT can also misrank two forms, as r²SCAN puts rutile above anatase, and hcp Co above bcc."], "caution": "The crystal's structure or ground state is in some doubt; see the notes after the results.", "values": {"mean_charges_e": {"Pd": 0.69, "Cl": -0.35}, "mean_basin_volumes_Å3": {"Pd": 18.4, "Cl": 24.5}}, "structure": {"cell": {"a": 3.676, "b": 10.851, "c": 3.374}, "sites": [["Pd", "2a", 0, 0, 0], ["Cl", "4g", 0.3323, 0.3654, 0]], "relaxed_in": "r²SCAN+rVV10", "starting_structure": "a calculated one from the Materials Project"}, "ground_state": {"method": "r²SCAN+rVV10", "program": "our DFT code", "energy_above_hull_meV_per_atom": 36, "magnetic_order": "none"}, "notes_on_the_results": {"notes": ["The remaining notes are on the crystal's structure and ground state.", "The crystal's relaxation began in space group P2/m with 6 atoms in the primitive cell, and ended within 0.03 Å of the higher symmetry of space group Pnnm.", "The crystal lies 36 meV per atom above another structure of this formula, one from the Materials Project in space group P2_1/c.", "In our tests on compounds of Rh, Ir, Pd, Pt or Au with oxygen or a halogen, so narrow a gap in r²SCAN+rVV10 was typically 45 to 65% narrower than HSE06's, which may itself be too wide."]}, "run_times": {"this_property": ["Our DFT code, r²SCAN+rVV10 single point with Bader charges (6 atoms, 300 k-points): 11 s on 4 vCPUs (AMD EPYC)."]}}